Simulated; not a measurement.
{"formula": "C14H8Br2N2O2Re", "space_group": "P-1", "property": "orbital make-up of the electronic states", "method": {"name": "r²SCAN+rVV10, with Löwdin's projections of the states", "program": "our DFT code", "known_error": "In our tests on 61 crystals, our DFT code and VASP agreed within 0.05 eV on a centre and 1 point on a share nine times in ten, but another choice of orbitals often changes a share by 10 to 60% of itself, and typically moves a centre by 0.1 eV, or by 0.3 for an early metal's d and 0.7 for a metal's p."}, "notes": ["Our DFT code projects the states on free atoms' orbitals, made orthogonal by Löwdin's method, and our own script averages over energy, so counts and shares are approximate.", "A shell's centre is the mean energy of the middle 80% of its filled states, over all its element's atoms, and its marks are the means around their 10% and 90% points. Its count includes its share of the bonds, so a formally empty shell has one too.", "What a shell has below the lowest energy that is counted, as in the 2s bands of N, O and F, is left out, so its count can be short.", "Energies are from the valence-band top, and states are counted down to −12 eV. A shell may have gaps between its marks, so its centre is a mean and needn't be a level. Weight in a distant band can pull a mark far out, and the centre too.", "The shares of the highest filled and the lowest empty state are means over any states that are degenerate with them. Those within 0.3 eV can differ, since a flatter band nearby can outweigh that state.", "The rest of the states lies in shells that aren't named, such as most elements' outer s, or in no orbital, as between the atoms. Most metals' empty p shells aren't projected on, so their neighbours' counts and shares take in part of that weight.", "These states are calculated without spin–orbit coupling, which would split Br 4p and Re 5d.", "The remaining notes are on the crystal's structure and ground state.", "Without a U, the gap in r²SCAN+rVV10 of a compound with moments on an open d shell can be several times too narrow.", "The magnetic orders were compared without spin–orbit coupling, which is strong on Re, and can change which is lowest.", "r²SCAN+rVV10 can choose the wrong magnetic order, or give one to a crystal that really has none."], "caution": "The crystal's structure or ground state is in some doubt; see the notes after the results.", "values": {"filled_shells": {"N 2p": {"electrons_per_atom": 3.3, "centre_eV": -5.82, "lower_mark_eV": -9.3, "upper_mark_eV": -3.0}, "H 1s": {"electrons_per_atom": 0.6, "centre_eV": -6.73, "lower_mark_eV": -9.9, "upper_mark_eV": -4.3}, "Re 5d": {"electrons_per_atom": 5.6, "centre_eV": -2.82, "lower_mark_eV": -7.7, "upper_mark_eV": -0.2}, "C 2p": {"electrons_per_atom": 2.5, "centre_eV": -5.9, "lower_mark_eV": -9.4, "upper_mark_eV": -2.4}, "O 2p": {"electrons_per_atom": 4.4, "centre_eV": -6.56, "lower_mark_eV": -9.3, "upper_mark_eV": -3.3}, "Br 4p": {"electrons_per_atom": 5.4, "centre_eV": -2.48, "lower_mark_eV": -4.2, "upper_mark_eV": -1.0}}, "shares_within_0.3_eV_of_the_valence_band_top_percent": {"Re 5d": 44, "Br 4p": 35, "C 2p": 11, "O 2p": 8, "the rest": 1}, "shares_within_0.3_eV_of_the_conduction_band_bottom_percent": {"Re 5d": 53, "Br 4p": 23, "C 2p": 14, "O 2p": 9, "the rest": 2}, "shares_of_the_highest_filled_state_percent": {"Re 5d": 46, "Br 4p": 33, "C 2p": 11, "O 2p": 8, "the rest": 2}, "shares_of_the_lowest_empty_state_percent": {"Re 5d": 52, "Br 4p": 23, "C 2p": 14, "O 2p": 9, "the rest": 2}}, "structure": {"cell": {"a": 6.621, "b": 9.219, "c": 12.529, "alpha": 109.37, "beta": 99.72, "gamma": 92.34}, "sites": [["N", "2i", 0.062, 0.0734, 0.3148], ["N", "2i", 0.3741, 0.041, 0.2034], ["H", "2i", 0.0671, 0.4552, 0.8135], ["H", "2i", 0.1129, 0.7896, 0.5784], ["H", "2i", 0.2134, 0.5148, 0.0787], ["H", "2i", 0.2579, 0.2792, 0.6699], ["H", "2i", 0.2811, 0.1164, 0.9572], ["H", "2i", 0.3176, 0.0091, 0.5615], ["H", "2i", 0.3816, 0.8651, 0.8437], ["H", "2i", 0.4852, 0.3602, 0.9743], ["Re", "2i", 0.2561, 0.2534, 0.2926], ["C", "2i", 0.0157, 0.2051, 0.7423], ["C", "2i", 0.0271, 0.6456, 0.1896], ["C", "2i", 0.086, 0.9075, 0.6233], ["C", "2i", 0.0999, 0.9266, 0.2578], ["C", "2i", 0.1268, 0.4348, 0.3649], ["C", "2i", 0.1687, 0.1811, 0.6747], ["C", "2i", 0.1833, 0.6292, 0.13], ["C", "2i", 0.2018, 0.0321, 0.6148], ["C", "2i", 0.2651, 0.9092, 0.1972], ["C", "2i", 0.3101, 0.7605, 0.134], ["C", "2i", 0.4117, 0.1143, 0.915], ["C", "2i", 0.4406, 0.3905, 0.2615], ["C", "2i", 0.4674, 0.9716, 0.8509], ["C", "2i", 0.4763, 0.7518, 0.0765], ["O", "2i", 0.0437, 0.5419, 0.4032], ["O", "2i", 0.4463, 0.5322, 0.7633], ["Br", "2i", 0.0015, 0.2102, 0.1064], ["Br", "2i", 0.4735, 0.2674, 0.4812]], "relaxed_in": "r²SCAN+rVV10", "starting_structure": "a measured one from the Crystallography Open Database"}, "ground_state": {"method": "r²SCAN+rVV10", "program": "our DFT code", "energy_above_hull_meV_per_atom": 247, "magnetic_order": "antiferromagnetic", "kind_of_order_is_decided_in_this_method": false}, "notes_on_the_results": {"notes": ["The remaining notes are on the crystal's structure and ground state.", "The magnetic order is undecided, since the lowest states are too close to rank with confidence.", "The gap depends on the order: in r²SCAN+rVV10 and on the same k-points, another state, with a net moment of 1.0 μB per formula unit, has a gap that is 0.13 eV narrower."]}, "run_times": {"this_property": ["Our DFT code, r²SCAN+rVV10 single point with density of states (58 atoms, 60 k-points, 315-point k-mesh for the density of states, spin-polarised): 9.5 min on 16 vCPUs (AMD EPYC)."]}}